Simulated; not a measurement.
{"formula": "Mg3RhAg2", "space_group": "P4/mmm", "property": "orbital make-up of the electronic states", "method": {"name": "r²SCAN, with Löwdin's projections of the states", "program": "our DFT code", "known_error": "In our tests on 61 crystals, our DFT code and VASP agreed within 0.05 eV on a centre and 1 point on a share nine times in ten, but another choice of orbitals often changes a share by 10 to 60% of itself, and typically moves a centre by 0.1 eV, or by 0.3 for an early metal's d and 0.7 for a metal's p."}, "notes": ["Our DFT code projects the states on free atoms' orbitals, made orthogonal by Löwdin's method, and our own script averages over energy, so counts and shares are approximate.", "A shell's centre is the mean energy of the middle 80% of its filled states, over all its element's atoms, and its marks are the means around their 10% and 90% points. Its count includes its share of the bonds, so a formally empty shell has one too.", "Energies are from the Fermi level, and states are counted down to −12 eV. A shell may have gaps between its marks, so its centre is a mean and needn't be a level. Weight in a distant band can pull a mark far out, and the centre too.", "Densities of states are of both spins, and are converged to about 5%, except beside narrow peaks and in dips. Those at the Fermi level are averaged over about 0.1 eV, so beside a steep edge they take in its tail."], "caution": "Some of these results are doubtful; see the notes after them.", "values": {"filled_shells": {"Rh 4d": {"electrons_per_atom": 8.9, "centre_eV": -1.97, "lower_mark_eV": -3.4, "upper_mark_eV": -1.0}, "Ag 4d": {"electrons_per_atom": 9.9, "centre_eV": -5.33, "lower_mark_eV": -6.0, "upper_mark_eV": -4.6}}, "states_at_the_fermi_level_per_eV_per_atom": 0.28, "mean_states_per_eV_per_atom_in_ranges_from_the_fermi_level": {"−1.5 to 0 eV": 0.59, "−0.3 to 0 eV": 0.3, "0 to 0.3 eV": 0.28, "0 to 1.5 eV": 0.28}, "shares_at_the_fermi_level_percent": {"Rh 4d": 18, "Ag 4d": 3, "the rest": 79}, "states_at_the_fermi_level_per_eV_per_atom_of_its_element": {"Rh 4d": 0.3, "Ag 4d": 0.028}}, "structure": {"cell": {"a": 3.173, "c": 10.07}, "sites": [["Mg", "1a", 0, 0, 0], ["Mg", "2g", 0, 0, 0.3551], ["Rh", "1d", 0.5, 0.5, 0.5], ["Ag", "2h", 0.5, 0.5, 0.1786]], "relaxed_in": "r²SCAN", "starting_structure": "a calculated one from the Alexandria database"}, "ground_state": {"method": "r²SCAN", "program": "our DFT code", "energy_above_hull_meV_per_atom": 1, "magnetic_order": "none"}, "notes_on_the_results": {"notes": ["Within 1.5 eV of the Fermi level the density of states, per eV and atom and averaged over about 0.1 eV, is highest (1.10) at −1.20 eV. It stays above half of that from −2.93 to −0.93 eV, which reaches beyond those 1.5 eV. Within 1.5 eV of the Fermi level it is lowest (0.27) at the upper end of that range.", "The rest of the states lies in shells that aren't named, such as most elements' outer s, or in no orbital, as between the atoms. At the Fermi level it is so large that the named shells are a poor description. Most metals' empty p shells aren't projected on, so their neighbours' counts and shares take in part of that weight."]}, "run_times": {"this_property": ["Our DFT code, r²SCAN single point with density of states (6 atoms, 484 k-points, 3,087-point k-mesh for the density of states): 22 s on 4 vCPUs (AMD EPYC)."]}}